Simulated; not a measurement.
{"material": "amorphous Sc₀.₉Al₀.₁O₁.₅ on Ge", "family": "amorphous insulators on silicon, germanium and other cubic channels", "design": {"channel": "Ge", "host": "Sc", "guest": "Al", "share": 0.1, "nitrogen": 0}, "what": "one periodic stack of amorphous Sc₀.₉Al₀.₁O₁.₅ and Ge(001), with two interfaces", "formula": "Al5Sc47Ge88O94", "method": "A stack is periodic, with two abrupt interfaces on Ge(001), and has no native oxide, interlayer, hydrogen or fixed charge. The insulator has just enough extra anions to take the electrons of the faces' cut bonds. The insulator was melted and quenched between the faces by the learned potential PET-MAD, with every mass set to 25 u, under restraints that keep the channel whole, its back bonds free of anions, the anions apart and the film unpolarised. Then r²SCAN relaxed it for up to about eight steps at one k-point, with the channel's inner planes held, and lined up the two sides by the potentials at their atoms. The insulator's edges are medians over 6 cells of the glass alone, which PET-MAD quenched and r²SCAN relaxed. They are from PBE0 with 1/ε∞ of exact exchange, in one snapshot of PET-MAD's zero-point and 300 K vibrations. The channel's edges are HSE06's at r²SCAN's lattice, with the valence edge raised as spin–orbit coupling raises r²SCAN's. The code is our DFT code, but for the channel's lattice and spin–orbit shift and the glass's ε∞, which are VASP's.", "check_against_measurements": {"summary": "This method failed its check, against internal photoemission from one group on 12 channels and photoemission from seven groups on silicon. Between channels, a change in the insulator's conduction edge over the channel's valence edge was 0.68 eV off (root mean square), where 0.5 was allowed and predicting no change gives 0.70. A change of insulator was 0.69 eV off for electrons, against 0.64, and 0.87 for holes, against 0.92. Without silica, both were about twice as far off as predicting no change. Against internal photoemission, the conduction edges of insulators other than silica lay 0.5 eV too low on silicon, on average, and 0.5 eV too high on germanium. Barriers for holes were 0.7 eV too high on average, and Al₂O₃'s and HfO₂'s on silicon 0.9 to 2.3 eV too high. Nine of the alloy channels weren't compared, SiGe among them. The channel's gap, which the barrier for electrons subtracts, is unchecked, as are the density, the permittivity and the bonds.", "properties": {}}, "caveats": ["The potential feels no long-range field, and it sets where the ions near the interface end up, and so the interface's dipole. Melting eight pairs again in r²SCAN moved their mean barriers by up to 0.7 eV, and the standard errors leave that out.", "A stack has a gap if r²SCAN gives it over 0.3 eV at its one k-point. The others are averaged in, and the mean is unsound if they are the majority.", "By our own rule, a cell is partly crystallised if its cations' strongest Bragg peak is over half a perfect crystal's. Glassy ones have 0.15 to 0.4 of it, and some lie between.", "The hybrid's gaps of these glasses can miss those of real films by about 2 eV either way. Silica's is 9.9 eV against a measured 8.9 (Afanas'ev and Stesmans, 2000)."], "this_stack": {"electron_barrier_ev": 2.075, "hole_barrier_ev": 3.267, "r2scan_gap_at_one_k_point_ev": 0.819}, "mean_of_all_stacks": {"electron_barrier_ev": 2.699, "hole_barrier_ev": 2.643, "percent_with_a_gap": 100.0}, "partly_crystallised": false, "strongest_bragg_peak_of_the_cations": 0.331, "mean_atom_of_the_channel_faces": {"bonds_to_insulator_anions": 2.0, "bonds_to_insulator_cations": 0.0, "bonds_along_the_face": 0.0, "share_with_under_four_bonds": 0.0}, "largest_force_left_ev_angstrom": 0.142, "quench_ps": 14.7, "structure_from_learned_potential": {"lattice_angstrom": [[11.361, 0.0, 0.0], [0.0, 11.361, 0.0], [0.0, 0.0, 30.638]], "sites_fractional": [["Ge", 0.0268, 0.0482, 0.456], ["Ge", 0.2474, 0.2504, 0.4749], ["Ge", 0.9891, 0.4919, 0.4647], ["Ge", 0.2702, 0.7908, 0.4666], ["Ge", 0.4897, 0.9941, 0.4687], ["Ge", 0.7705, 0.2768, 0.4596], ["Ge", 0.5046, 0.4988, 0.4584], ["Ge", 0.767, 0.7553, 0.4672], ["Ge", 0.1384, 0.3829, 0.4223], ["Ge", 0.3775, 0.1337, 0.4225], ["Ge", 0.1267, 0.8856, 0.4169], ["Ge", 0.378, 0.6393, 0.4201], ["Ge", 0.6221, 0.3723, 0.4128], ["Ge", 0.8777, 0.1401, 0.4122], ["Ge", 0.6311, 0.8811, 0.4223], ["Ge", 0.8694, 0.6214, 0.4174], ["Ge", 0.0113, 0.263, 0.3707], ["Ge", 0.2557, 0.0074, 0.3722], ["Ge", 0.0004, 0.7504, 0.3731], ["Ge", 0.2554, 0.5084, 0.3736], ["Ge", 0.4979, 0.2451, 0.3708], ["Ge", 0.7518, 0.0019, 0.3721], ["Ge", 0.5067, 0.7574, 0.373], ["Ge", 0.7494, 0.4988, 0.3697], ["Ge", 0.125, 0.125, 0.3245], ["Ge", 0.375, 0.375, 0.3245], ["Ge", 0.125, 0.625, 0.3245], ["Ge", 0.375, 0.875, 0.3245], ["Ge", 0.625, 0.125, 0.3245], ["Ge", 0.875, 0.375, 0.3245], ["Ge", 0.625, 0.625, 0.3245], ["Ge", 0.875, 0.875, 0.3245], ["Ge", 0.0, 0.0, 0.2781], ["Ge", 0.25, 0.25, 0.2781], ["Ge", 0.0, 0.5, 0.2781], ["Ge", 0.25, 0.75, 0.2781], ["Ge", 0.5, 0.0, 0.2781], ["Ge", 0.75, 0.25, 0.2781], ["Ge", 0.5, 0.5, 0.2781], ["Ge", 0.75, 0.75, 0.2781], ["Ge", 0.125, 0.375, 0.2318], ["Ge", 0.375, 0.125, 0.2318], ["Ge", 0.125, 0.875, 0.2318], ["Ge", 0.375, 0.625, 0.2318], ["Ge", 0.625, 0.375, 0.2318], ["Ge", 0.875, 0.125, 0.2318], ["Ge", 0.625, 0.875, 0.2318], ["Ge", 0.875, 0.625, 0.2318], ["Ge", 0.0, 0.25, 0.1854], ["Ge", 0.25, 0.0, 0.1854], ["Ge", 0.0, 0.75, 0.1854], ["Ge", 0.25, 0.5, 0.1854], ["Ge", 0.5, 0.25, 0.1854], ["Ge", 0.75, 0.0, 0.1854], ["Ge", 0.5, 0.75, 0.1854], ["Ge", 0.75, 0.5, 0.1854], ["Ge", 0.125, 0.125, 0.1391], ["Ge", 0.375, 0.375, 0.1391], ["Ge", 0.125, 0.625, 0.1391], ["Ge", 0.375, 0.875, 0.1391], ["Ge", 0.625, 0.125, 0.1391], ["Ge", 0.875, 0.375, 0.1391], ["Ge", 0.625, 0.625, 0.1391], ["Ge", 0.875, 0.875, 0.1391], ["Ge", 0.9902, 0.0058, 0.0894], ["Ge", 0.2575, 0.2429, 0.0912], ["Ge", 0.0027, 0.4954, 0.0929], ["Ge", 0.253, 0.7529, 0.092], ["Ge", 0.5039, 0.9986, 0.0862], ["Ge", 0.7468, 0.2537, 0.0893], ["Ge", 0.4973, 0.5019, 0.0944], ["Ge", 0.7538, 0.7546, 0.0899], ["Ge", 0.1349, 0.3738, 0.0479], ["Ge", 0.377, 0.1272, 0.0369], ["Ge", 0.1192, 0.8715, 0.0471], ["Ge", 0.3915, 0.6343, 0.047], ["Ge", 0.6093, 0.3782, 0.0456], ["Ge", 0.8714, 0.1409, 0.0372], ["Ge", 0.6413, 0.881, 0.0372], ["Ge", 0.8821, 0.6219, 0.0467], ["Ge", 0.0327, 0.2506, 0.9933], ["Ge", 0.222, 0.0089, 0.9981], ["Ge", 0.0428, 0.704, 0.0004], ["Ge", 0.2623, 0.5048, 0.0062], ["Ge", 0.4665, 0.2944, 0.9891], ["Ge", 0.7592, 0.0136, 0.9838], ["Ge", 0.5409, 0.7217, 0.9945], ["Ge", 0.7393, 0.5081, 0.005], ["O", 0.5302, 0.5576, 0.8748], ["O", 0.9319, 0.7449, 0.8044], ["O", 0.8155, 0.1358, 0.6814], ["Sc", 0.1874, 0.219, 0.5906], ["O", 0.3089, 0.084, 0.6195], ["Al", 0.9412, 0.0713, 0.56], ["O", 0.7145, 0.2561, 0.8292], ["Sc", 0.8742, 0.3457, 0.5513], ["O", 0.1991, 0.4882, 0.6894], ["O", 0.2865, 0.7489, 0.7565], ["Sc", 0.1479, 0.1909, 0.9035], ["O", 0.3795, 0.8902, 0.4871], ["Sc", 0.0384, 0.5543, 0.663], ["O", 0.9971, 0.2149, 0.5665], ["O", 0.9082, 0.6821, 0.663], ["O", 0.9594, 0.0135, 0.5064], ["O", 0.1082, 0.8097, 0.8763], ["Sc", 0.4359, 0.757, 0.7206], ["O", 0.3579, 0.4129, 0.9707], ["O", 0.9917, 0.5583, 0.7613], ["O", 0.0977, 0.6707, 0.6087], ["O", 0.0116, 0.7372, 0.9464], ["O", 0.0824, 0.0309, 0.8891], ["O", 0.4534, 0.7627, 0.9515], ["Sc", 0.4189, 0.1135, 0.737], ["Sc", 0.3346, 0.9058, 0.7942], ["Al", 0.6421, 0.9256, 0.7572], ["Sc", 0.1489, 0.315, 0.7114], ["Sc", 0.9477, 0.5912, 0.5736], ["Al", 0.6834, 0.6882, 0.7844], ["O", 0.3244, 0.1022, 0.8005], ["Sc", 0.138, 0.1061, 0.7937], ["Sc", 0.4117, 0.4018, 0.5606], ["Sc", 0.0194, 0.8463, 0.5257], ["O", 0.0976, 0.6975, 0.7092], ["Sc", 0.3963, 0.1889, 0.8526], ["O", 0.3176, 0.2221, 0.6981], ["Sc", 0.1983, 0.0791, 0.6751], ["Sc", 0.4061, 0.4384, 0.8983], ["O", 0.5474, 0.6557, 0.7573], ["O", 0.7429, 0.2459, 0.5152], ["O", 0.5165, 0.3843, 0.6667], ["O", 0.8644, 0.9043, 0.8751], ["O", 0.9658, 0.899, 0.7354], ["O", 0.7883, 0.0412, 0.5693], ["Sc", 0.8687, 0.4222, 0.7494], ["Sc", 0.1461, 0.8656, 0.7267], ["O", 0.0418, 0.316, 0.9401], ["O", 0.2257, 0.9117, 0.9537], ["O", 0.9105, 0.7653, 0.5684], ["Sc", 0.9958, 0.8356, 0.6308], ["Sc", 0.1393, 0.3958, 0.8312], ["O", 0.632, 0.7694, 0.8907], ["Al", 0.6327, 0.1446, 0.8054], ["Sc", 0.9021, 0.2943, 0.6515], ["Sc", 0.7567, 0.861, 0.5736], ["O", 0.4341, 0.6044, 0.6832], ["O", 0.4149, 0.4305, 0.497], ["O", 0.6937, 0.05, 0.9328], ["O", 0.6834, 0.8373, 0.8016], ["Al", 0.6656, 0.5894, 0.5376], ["O", 0.1554, 0.9285, 0.7965], ["Sc", 0.9853, 0.9035, 0.9222], ["Sc", 0.4965, 0.6747, 0.6208], ["O", 0.087, 0.2278, 0.8394], ["Sc", 0.7408, 0.744, 0.6665], ["O", 0.6749, 0.4191, 0.7592], ["O", 0.7324, 0.5886, 0.8251], ["O", 0.3786, 0.786, 0.5832], ["O", 0.756, 0.3765, 0.6813], ["O", 0.5196, 0.2806, 0.9359], ["Sc", 0.8805, 0.3968, 0.9141], ["Sc", 0.4497, 0.7163, 0.8896], ["O", 0.539, 0.2903, 0.5849], ["O", 0.2808, 0.989, 0.724], ["O", 0.5831, 0.0787, 0.8538], ["O", 0.6801, 0.8859, 0.7037], ["O", 0.7149, 0.0614, 0.7666], ["O", 0.7076, 0.4126, 0.8918], ["Sc", 0.6913, 0.9195, 0.8721], ["O", 0.1183, 0.924, 0.665], ["Sc", 0.6951, 0.0205, 0.6588], ["Sc", 0.6732, 0.2229, 0.897], ["O", 0.5354, 0.2118, 0.7699], ["O", 0.7068, 0.7396, 0.5223], ["Sc", 0.2386, 0.9377, 0.8906], ["O", 0.8905, 0.3713, 0.4792], ["Sc", 0.6337, 0.4232, 0.8292], ["O", 0.4482, 0.8341, 0.6625], ["O", 0.3177, 0.3249, 0.6139], ["O", 0.6347, 0.7849, 0.6085], ["Sc", 0.2466, 0.6824, 0.5738], ["Sc", 0.4534, 0.2124, 0.6402], ["Sc", 0.6821, 0.248, 0.7226], ["O", 0.2677, 0.2771, 0.5317], ["O", 0.0199, 0.5273, 0.5198], ["O", 0.1023, 0.2226, 0.6492], ["O", 0.0853, 0.1488, 0.733], ["O", 0.8518, 0.2273, 0.8934], ["O", 0.9875, 0.3947, 0.6984], ["O", 0.7756, 0.2901, 0.6008], ["O", 0.4951, 0.3333, 0.8522], ["O", 0.3686, 0.8508, 0.8545], ["Sc", 0.9294, 0.5835, 0.8324], ["Sc", 0.1737, 0.5819, 0.7495], ["O", 0.5609, 0.1351, 0.6892], ["Sc", 0.3506, 0.4629, 0.6574], ["O", 0.7623, 0.6589, 0.7338], ["O", 0.138, 0.1345, 0.9753], ["O", 0.8246, 0.4111, 0.9744], ["O", 0.0313, 0.9565, 0.5809], ["Sc", 0.4233, 0.937, 0.6131], ["O", 0.3036, 0.1045, 0.8965], ["O", 0.341, 0.5495, 0.5983], ["O", 0.5636, 0.0525, 0.6106], ["O", 0.6506, 0.6104, 0.9704], ["O", 0.19, 0.4044, 0.7697], ["O", 0.5573, 0.5383, 0.5747], ["O", 0.9108, 0.8067, 0.4779], ["O", 0.8806, 0.571, 0.8957], ["O", 0.1418, 0.1329, 0.4793], ["O", 0.1555, 0.5959, 0.9774], ["O", 0.9336, 0.4022, 0.8215], ["Sc", 0.6433, 0.1505, 0.5592], ["O", 0.184, 0.7575, 0.5153], ["O", 0.2694, 0.3334, 0.8737], ["O", 0.8233, 0.8917, 0.6363], ["O", 0.486, 0.9302, 0.7578], ["O", 0.3118, 0.5988, 0.9003], ["O", 0.9688, 0.4492, 0.613], ["O", 0.6523, 0.5896, 0.6537], ["Sc", 0.6005, 0.5254, 0.7117], ["Sc", 0.9929, 0.8932, 0.827], ["Sc", 0.1427, 0.6525, 0.9041], ["Sc", 0.905, 0.0752, 0.7397], ["Sc", 0.897, 0.2278, 0.8288], ["O", 0.8532, 0.2492, 0.7571], ["O", 0.6309, 0.5555, 0.4839], ["O", 0.5527, 0.0569, 0.515], ["O", 0.1022, 0.5587, 0.8511], ["Sc", 0.7015, 0.6022, 0.8957], ["O", 0.9557, 0.0644, 0.8033], ["Sc", 0.658, 0.4201, 0.621], ["O", 0.8917, 0.939, 0.9745], ["O", 0.7881, 0.5132, 0.5598], ["Sc", 0.93, 0.7199, 0.739]]}, "structure_after_r2scan": {"lattice_angstrom": [[11.361, 0.0, 0.0], [0.0, 11.361, 0.0], [0.0, 0.0, 30.638]], "sites_fractional": [["Ge", 0.0212, 0.0424, 0.4541], ["Ge", 0.24, 0.2451, 0.4738], ["Ge", 0.9808, 0.4896, 0.4648], ["Ge", 0.261, 0.7892, 0.4657], ["Ge", 0.4824, 0.9873, 0.4664], ["Ge", 0.7631, 0.278, 0.4614], ["Ge", 0.4886, 0.4958, 0.4632], ["Ge", 0.7628, 0.7566, 0.4644], ["Ge", 0.132, 0.3818, 0.4233], ["Ge", 0.3741, 0.1327, 0.4226], ["Ge", 0.121, 0.883, 0.4154], ["Ge", 0.3693, 0.6343, 0.4212], ["Ge", 0.6158, 0.3786, 0.4161], ["Ge", 0.87, 0.1403, 0.4136], ["Ge", 0.6267, 0.8789, 0.4207], ["Ge", 0.8632, 0.6174, 0.4174], ["Ge", 0.007, 0.2605, 0.3711], ["Ge", 0.2538, 0.0059, 0.3716], ["Ge", 0.9962, 0.7463, 0.3723], ["Ge", 0.2511, 0.5047, 0.3729], ["Ge", 0.4982, 0.2461, 0.3714], ["Ge", 0.7487, 0.0012, 0.3713], ["Ge", 0.5015, 0.7525, 0.3729], ["Ge", 0.7457, 0.4955, 0.3693], ["Ge", 0.125, 0.125, 0.3245], ["Ge", 0.375, 0.375, 0.3245], ["Ge", 0.125, 0.625, 0.3245], ["Ge", 0.375, 0.875, 0.3245], ["Ge", 0.625, 0.125, 0.3245], ["Ge", 0.875, 0.375, 0.3245], ["Ge", 0.625, 0.625, 0.3245], ["Ge", 0.875, 0.875, 0.3245], ["Ge", 0.0, 0.0, 0.2781], ["Ge", 0.25, 0.25, 0.2781], ["Ge", 0.0, 0.5, 0.2781], ["Ge", 0.25, 0.75, 0.2781], ["Ge", 0.5, 0.0, 0.2781], ["Ge", 0.75, 0.25, 0.2781], ["Ge", 0.5, 0.5, 0.2781], ["Ge", 0.75, 0.75, 0.2781], ["Ge", 0.125, 0.375, 0.2318], ["Ge", 0.375, 0.125, 0.2318], ["Ge", 0.125, 0.875, 0.2318], ["Ge", 0.375, 0.625, 0.2318], ["Ge", 0.625, 0.375, 0.2318], ["Ge", 0.875, 0.125, 0.2318], ["Ge", 0.625, 0.875, 0.2318], ["Ge", 0.875, 0.625, 0.2318], ["Ge", 0.0, 0.25, 0.1854], ["Ge", 0.25, 0.0, 0.1854], ["Ge", 0.0, 0.75, 0.1854], ["Ge", 0.25, 0.5, 0.1854], ["Ge", 0.5, 0.25, 0.1854], ["Ge", 0.75, 0.0, 0.1854], ["Ge", 0.5, 0.75, 0.1854], ["Ge", 0.75, 0.5, 0.1854], ["Ge", 0.125, 0.125, 0.1391], ["Ge", 0.375, 0.375, 0.1391], ["Ge", 0.125, 0.625, 0.1391], ["Ge", 0.375, 0.875, 0.1391], ["Ge", 0.625, 0.125, 0.1391], ["Ge", 0.875, 0.375, 0.1391], ["Ge", 0.625, 0.625, 0.1391], ["Ge", 0.875, 0.875, 0.1391], ["Ge", 0.9914, 0.9999, 0.0888], ["Ge", 0.2549, 0.2423, 0.0932], ["Ge", 0.0015, 0.4958, 0.0932], ["Ge", 0.2538, 0.7511, 0.0921], ["Ge", 0.5036, 0.9959, 0.0884], ["Ge", 0.7503, 0.2477, 0.0894], ["Ge", 0.5003, 0.4985, 0.0963], ["Ge", 0.7542, 0.7526, 0.09], ["Ge", 0.129, 0.3668, 0.0491], ["Ge", 0.3754, 0.1249, 0.0418], ["Ge", 0.1198, 0.8653, 0.0453], ["Ge", 0.3889, 0.6238, 0.0489], ["Ge", 0.6134, 0.376, 0.0481], ["Ge", 0.8681, 0.1275, 0.0354], ["Ge", 0.6294, 0.8693, 0.0379], ["Ge", 0.8829, 0.6214, 0.0456], ["Ge", 0.0298, 0.2403, 0.9951], ["Ge", 0.229, 0.0068, 0.0015], ["Ge", 0.0486, 0.6935, 0.9992], ["Ge", 0.2623, 0.492, 0.0088], ["Ge", 0.4699, 0.2853, 0.9961], ["Ge", 0.7515, 0.9878, 0.9857], ["Ge", 0.5324, 0.7031, 0.995], ["Ge", 0.7415, 0.5014, 0.0061], ["O", 0.5086, 0.5298, 0.8756], ["O", 0.9076, 0.7092, 0.8039], ["O", 0.79, 0.1082, 0.6816], ["Sc", 0.1588, 0.2041, 0.5889], ["O", 0.2932, 0.0621, 0.6214], ["Al", 0.9295, 0.0612, 0.5583], ["O", 0.6935, 0.2293, 0.8305], ["Sc", 0.8516, 0.343, 0.5535], ["O", 0.163, 0.4619, 0.691], ["O", 0.2668, 0.7381, 0.7563], ["Sc", 0.1314, 0.1664, 0.907], ["O", 0.3717, 0.8859, 0.4864], ["Sc", 0.0119, 0.5326, 0.6606], ["O", 0.9771, 0.2067, 0.5673], ["O", 0.8808, 0.663, 0.6635], ["O", 0.9619, 0.007, 0.5059], ["O", 0.0866, 0.7967, 0.8717], ["Sc", 0.4129, 0.7423, 0.7195], ["O", 0.3588, 0.3991, 0.9723], ["O", 0.9405, 0.5143, 0.7628], ["O", 0.0748, 0.6601, 0.6095], ["O", 0.0198, 0.7196, 0.9441], ["O", 0.0672, 0.0067, 0.9062], ["O", 0.4369, 0.7207, 0.952], ["Sc", 0.3887, 0.0805, 0.7369], ["Sc", 0.3094, 0.8781, 0.7964], ["Al", 0.6211, 0.8955, 0.7588], ["Sc", 0.1141, 0.2883, 0.7092], ["Sc", 0.9279, 0.588, 0.57], ["Al", 0.6543, 0.6543, 0.7838], ["O", 0.2957, 0.0754, 0.7967], ["Sc", 0.1131, 0.0844, 0.7923], ["Sc", 0.3912, 0.3796, 0.5608], ["Sc", 0.0081, 0.84, 0.5247], ["O", 0.062, 0.6667, 0.7181], ["Sc", 0.3648, 0.1768, 0.8466], ["O", 0.284, 0.1953, 0.6995], ["Sc", 0.1677, 0.0497, 0.6733], ["Sc", 0.3813, 0.4213, 0.9001], ["O", 0.515, 0.6329, 0.7576], ["O", 0.7246, 0.2438, 0.516], ["O", 0.4726, 0.3669, 0.6703], ["O", 0.8426, 0.8851, 0.8704], ["O", 0.9349, 0.8742, 0.7438], ["O", 0.7795, 0.0295, 0.564], ["Sc", 0.816, 0.405, 0.7375], ["Sc", 0.1203, 0.837, 0.7291], ["O", 0.028, 0.2962, 0.9404], ["O", 0.2654, 0.9148, 0.9582], ["O", 0.8928, 0.7638, 0.5673], ["Sc", 0.9641, 0.8216, 0.6281], ["Sc", 0.1122, 0.3652, 0.8344], ["O", 0.6114, 0.7419, 0.8907], ["Al", 0.6119, 0.1151, 0.8078], ["Sc", 0.8729, 0.2585, 0.6501], ["Sc", 0.7232, 0.8561, 0.5709], ["O", 0.3975, 0.5914, 0.6818], ["O", 0.397, 0.409, 0.4968], ["O", 0.6805, 0.0158, 0.9346], ["O", 0.6639, 0.802, 0.8003], ["Al", 0.6435, 0.6004, 0.5473], ["O", 0.1297, 0.9081, 0.7945], ["Sc", 0.9577, 0.8747, 0.9189], ["Sc", 0.4681, 0.6457, 0.6195], ["O", 0.072, 0.1916, 0.8426], ["Sc", 0.711, 0.7109, 0.6633], ["O", 0.6293, 0.3876, 0.7591], ["O", 0.7074, 0.5546, 0.8244], ["O", 0.3532, 0.7664, 0.5868], ["O", 0.7196, 0.3431, 0.6821], ["O", 0.5314, 0.245, 0.9471], ["Sc", 0.8657, 0.3734, 0.9127], ["Sc", 0.4318, 0.6918, 0.8892], ["O", 0.5102, 0.2568, 0.5906], ["O", 0.261, 0.9572, 0.7184], ["O", 0.5731, 0.0446, 0.8558], ["O", 0.667, 0.8505, 0.7066], ["O", 0.6881, 0.0368, 0.7658], ["O", 0.6928, 0.3915, 0.8927], ["Sc", 0.6705, 0.8988, 0.8775], ["O", 0.0776, 0.898, 0.6691], ["Sc", 0.6669, 0.9876, 0.6621], ["Sc", 0.649, 0.194, 0.9002], ["O", 0.5037, 0.1773, 0.7748], ["O", 0.7018, 0.7457, 0.5178], ["Sc", 0.2246, 0.918, 0.8969], ["O", 0.8829, 0.3708, 0.4831], ["Sc", 0.6105, 0.3938, 0.8325], ["O", 0.4655, 0.8095, 0.6595], ["O", 0.2828, 0.3104, 0.6151], ["O", 0.6271, 0.7114, 0.5938], ["Sc", 0.2204, 0.6664, 0.5718], ["Sc", 0.4084, 0.2025, 0.6457], ["Sc", 0.6473, 0.2188, 0.7257], ["O", 0.2511, 0.2618, 0.5323], ["O", 0.0177, 0.5429, 0.5175], ["O", 0.0724, 0.1961, 0.6485], ["O", 0.0552, 0.12, 0.7314], ["O", 0.8276, 0.198, 0.8973], ["O", 0.9512, 0.3719, 0.6926], ["O", 0.75, 0.275, 0.6008], ["O", 0.4821, 0.2982, 0.8619], ["O", 0.3437, 0.8264, 0.857], ["Sc", 0.8978, 0.5495, 0.831], ["Sc", 0.1173, 0.5432, 0.7608], ["O", 0.528, 0.109, 0.6873], ["Sc", 0.3109, 0.4527, 0.6569], ["O", 0.7319, 0.6119, 0.7338], ["O", 0.1449, 0.1323, 0.9789], ["O", 0.8223, 0.4047, 0.9745], ["O", 0.017, 0.9511, 0.5833], ["Sc", 0.4105, 0.9163, 0.6131], ["O", 0.2838, 0.0837, 0.8901], ["O", 0.3154, 0.5329, 0.5964], ["O", 0.5745, 0.9869, 0.6039], ["O", 0.6459, 0.5972, 0.9714], ["O", 0.1456, 0.3635, 0.7711], ["O", 0.5354, 0.4999, 0.5779], ["O", 0.9093, 0.803, 0.4751], ["O", 0.8658, 0.5582, 0.8952], ["O", 0.1375, 0.1257, 0.4764], ["O", 0.1565, 0.5818, 0.9804], ["O", 0.9296, 0.3709, 0.8443], ["Sc", 0.6318, 0.1343, 0.559], ["O", 0.1756, 0.7574, 0.5152], ["O", 0.2525, 0.3158, 0.8721], ["O", 0.783, 0.8657, 0.6342], ["O", 0.4642, 0.9051, 0.7581], ["O", 0.2845, 0.5764, 0.8957], ["O", 0.9505, 0.4389, 0.6079], ["O", 0.6178, 0.5597, 0.6565], ["Sc", 0.5546, 0.5003, 0.7132], ["Sc", 0.9606, 0.8664, 0.8193], ["Sc", 0.119, 0.6364, 0.8932], ["Sc", 0.879, 0.0563, 0.7407], ["Sc", 0.8756, 0.2019, 0.8342], ["O", 0.8233, 0.2354, 0.7573], ["O", 0.5891, 0.5718, 0.4946], ["O", 0.5435, 0.0476, 0.5137], ["O", 0.0912, 0.5472, 0.8331], ["Sc", 0.6836, 0.578, 0.8976], ["O", 0.93, 0.0468, 0.8042], ["Sc", 0.6201, 0.39, 0.6235], ["O", 0.8701, 0.8951, 0.9743], ["O", 0.7721, 0.5117, 0.5576], ["Sc", 0.8934, 0.6953, 0.7391]]}, "definitions": "The barrier for holes is the channel's valence edge less the insulator's, and that for electrons is the insulator's conduction edge less the channel's. By our own rule, the glass's valence edge passes over one filled level for every 20 anions, which in oxides usually puts it 0.2 to 0.7 eV under the highest, and with nitrogen can put it further. Its conduction edge passes over up to as many empty levels that are spread over fewer than ten atoms.", "run_times": ["r²SCAN and HSE06 on the channel's crystal in our DFT code (8 atoms): 44 s on 16 vCPUs (Intel Xeon).", "melt, quench and vibrations of the glass with PET-MAD, 6 runs (105 atoms): 1,690 to 1,758 s each on 4 vCPUs (AMD EPYC).", "r²SCAN relaxation of the glass in our DFT code, 6 runs (105 atoms): 90 to 302 s each on 16 vCPUs (AMD EPYC, Intel Xeon).", "levels of the glass in our DFT code, once with HSE06 and twice with dielectric-dependent PBE0, 6 runs (105 atoms): 228 to 776 s each on 16 vCPUs (AMD EPYC, Intel Xeon).", "melt and quench of the insulator on the channel with PET-MAD, 10 runs (234 atoms): 548 to 1,696 s each on 16 vCPUs (AMD EPYC, Intel Xeon).", "r²SCAN relaxation of the stack in our DFT code, 10 runs (234 atoms): 271 to 875 s each on 16 vCPUs (AMD EPYC, Intel Xeon)."]}